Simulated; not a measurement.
{"formula": "AsSeI", "space_group": "P2_1/c", "property": "relaxed structure and ground state", "method": {"name": "B3LYP", "program": "dft", "in_general": "The crystal is relaxed with density functional theory in a plane-wave PAW code, using B3LYP, a hybrid functional that was fitted to molecules, with a fifth of exact exchange, with spin. DFT starts from a learned potential's guess (PET-MAD or PET-OMat) where that lies near the starting structure, and from the starting structure too where the guess goes far. A few collinear magnetic orders are tried wherever a moment survives, and the relaxation keeps the starting symmetry unless such an order lowers it. All this is at 0 K, for perfectly ordered crystals, without zero-point energy, spin–orbit coupling, a Hubbard U or long-range dispersion forces. Here r²SCAN relaxes each crystal first and searches its magnetic orders. B3LYP then relaxes it again on a coarser k-mesh, and its energy is corrected to the usual mesh by the change that r²SCAN shows between the two. In HSE06, where we tested it, that leaves an error of about 2 meV per atom in an insulator, and up to 20 in a metal. Where both functionals give a crystal no moments and a gap of over 0.15 eV, and r²SCAN shows that the coarser mesh displaces its structure, that is corrected in the same way.", "caveats": ["Spin–orbit coupling, which is left out, may narrow this gap. In our tests on 207 iodides, pooled over methods from PBE and r²SCAN to hybrids and G₀W₀, it took 0.2 eV off the gap in the median, and up to 0.5."]}, "caution": "Some of these results are doubtful; see the notes after them.", "values": {"volume_Å3_per_atom": 50.83, "density_g_per_cm3": 3.06, "formation_energy_eV_per_atom": -0.175, "band_gap_eV": 3.27, "least_direct_gap_eV": 3.3, "magnetic_order": "none"}, "structure": {"cell": {"a": 11.903, "b": 5.064, "c": 16.309, "beta": 141.65}, "sites": [["As", "4e", 0.1894, 0.3185, 0.3499], ["Se", "4e", 0.0469, 0.6765, 0.1923], ["I", "4e", 0.3823, -0.0581, 0.0733]], "relaxed_in": "B3LYP", "starting_structure": "a measured one from the Crystallography Open Database", "before_relaxation": {"space_group": "P2_1/c", "cell": {"a": 8.839, "b": 4.189, "c": 12.729, "beta": 129.99}, "sites": [["As", "4e", 0.2187, 0.1378, 0.3608], ["Se", "4e", 0.0844, 0.5389, 0.1814], ["I", "4e", 0.3577, 0.0106, 0.0819]]}}, "measured": ["Measured at an unlisted temperature: a = 8.839 Å, b = 4.189 Å, c = 12.729 Å and β = 129.99° (Doklady Akademii Nauk SSSR 251, 1396, 1980; COD 1530126). The relaxed volume is 68.9% larger. In the measured cell, the relaxed fractional coordinates put every atom within 0.79 Å of its measured place."], "notes_on_the_results": {"notes": ["Relaxed AsSeI: space group P2_1/c, 12 atoms in the primitive cell, 50.83 Å³ per atom, 3.06 g/cm³", "Neighbours: As has 2 Se at 2.42 and 2.44 Å and 1 I at 2.63 Å [AsSe₂I trigonal pyramid]. Se has 2 As at 2.42 and 2.44 Å (102° apart). I has 1 As at 2.63 Å.", "The strongest bonds, judged by their lengths, form chains, and the shortest contact between those is As–I at 4.23 Å.", "Formation energy: −0.175 eV per atom, from grey As (space group R-3m), trigonal Se (space group P3_121) and solid I₂ (space group Cmce).", "Magnetism: no moments.", "r²SCAN had relaxed the crystal to 32.82 Å³ per atom.", "Band gap (B3LYP): 3.27 eV, indirect, from a point near k = (0.06, 0, −0.47) to the zone-boundary point k = (0.5, 0, −1). At their nearest, the two edges' k-points lie 0.24 Å⁻¹ apart. The least direct gap is 3.30 eV, at the zone-boundary point k = (0.5, 0, −1). Spin–orbit coupling, which is left out, may narrow this gap. In our tests on 207 iodides, pooled over methods from PBE and r²SCAN to hybrids and G₀W₀, it took 0.2 eV off the gap in the median, and up to 0.5. On this structure r²SCAN's gap is 2.32 eV, and its least direct gap is 2.35 eV. Here k is in the reciprocal axes of the conventional cell."], "on_the_method": {"caveats": ["Its layers, chains or molecules are all but unbound in this functional, so its volume probably depends on where the relaxation stopped."]}}, "run_times": {"this_calculation": ["r²SCAN single point, 3 runs (12 atoms): from 13 s (8 k-points) to 56 s (24 k-points, spin-polarised) on 4 vCPUs (Intel Xeon), summing to 1.8 min.", "r²SCAN relaxation (12 atoms, 24 k-points, 14 steps): 3.1 min on 4 vCPUs (Intel Xeon).", "r²SCAN relaxation (12 atoms, 108 k-points, 2 steps): 13 s on 16 vCPUs (AMD EPYC).", "B3LYP relaxation, 2 runs (12 atoms): 3.2 min (8 k-points, 2 steps) and 52 min (12 k-points, 29 steps) on 16 vCPUs.", "r²SCAN single point with band energies, 2 runs (12 atoms, 16 k-points): 23 s (bands at 58 k-points) and 25 s (bands at 56 k-points) on 16 vCPUs (Intel Xeon).", "r²SCAN single point with band energies (12 atoms, 16 k-points, bands at 22 k-points): 37 s on 4 vCPUs (Intel Xeon).", "B3LYP single point with band energies (12 atoms, 18 k-points, bands at 4 k-points): 2.5 min on 32 vCPUs (Intel Xeon).", "Together these used 17 vCPU-hours."]}}